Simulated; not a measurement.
{"subject": "Diffusion of one Si adatom on Ru(10-10)", "series": ["Adatoms on Ru(10-10), in which the adatom changes", "Si adatoms on metals' hcp (10-10) faces, in which the substrate's metal changes"], "substrate": "The cell has Ru₆₄ and one adatom, in 10.76 × 8.49 Å at 90°, and is 23.3 Å high. It was cut from the hcp crystal (a = 2.691 Å in PBEsol, and r²SCAN+rVV10's c/a of 1.577), with close-packed rows along x, and its lowest 24 atoms are held. The clean slab was relaxed in each semilocal method, also from one random shake, which found nothing lower by over 0.02 eV. No other reconstruction was tried, whatever the real face does.", "method": {"PBEsol": "Plane-wave PAW in the DFT code, with a cutoff of 420 eV (the middle of a smooth one), 3 × 4 k-points shifted off Γ, Gaussian smearing of 0.15 eV extrapolated to zero, and a dipole correction. Sites and saddles were run without spin, unless a test of each found a lower magnetic state. Each site and saddle is converged to 0.03 eV/Å on DFT's own forces, and each saddle's DFT curvature along its path is negative or nearly zero, unless a doubt says otherwise. Forces had an SCF tolerance of 1e-6 eV an atom, which is looser than the default. Each energy had the default, and the program's search for lower electronic states. In a magnetic slab that search keeps the order of the slab's moments.", "r²SCAN+rVV10": "Converged in the same way at its own lattice constant (+0.2%), with a cutoff of 450 eV. Its points began at PBEsol's, and it had no search of its own for other sites or paths.", "RPBE": "Converged in the same way at its own lattice constant (+1.6%), with a cutoff of 420 eV. Its points began at PBEsol's, and it had no search of its own for other sites or paths.", "search": "The learned potential PET-MAD-S v1.6.0 and then PET-OMAD-S v1.0.0, corrected to this case's 28 PBEsol points, proposed the structures. From 10 unlike places it found 1 site and traced 2 paths between sites, and 1 exchange with one surface atom, of which DFT followed the lowest if it came within about 0.6 eV of the hops. Every energy here is DFT's, but which sites a saddle joins, and the stability of each point in other directions, rest on that corrected potential. An exchange that DFT didn't follow can still end far below the adatom's lowest site.", "left_out": "The energies have no zero-point or thermal part, and no spin–orbit coupling. The cell is neutral, and the surface has no defects but those named."}, "known_errors": ["Against 87 measured barriers on flat faces, mostly of metals, r²SCAN+rVV10's median error is 26% (0.08 eV), more often too high than too low, which misses our mark of 20%. Between cases that share an adatom or a substrate and differ by over 0.1 eV, it has the right order in 169 of 186 pairs, with a mean error of 47% of the mean difference. The measurements have errors too, and those of different laboratories sometimes differ severalfold. On the 67 that all three have, the median errors are 25% in r²SCAN+rVV10, 26% in PBEsol and 19% in RPBE.", "Against 26 measured adsorption energies of metal atoms, nearly all on metals, r²SCAN+rVV10's median error is 26% (0.53 eV; always guessing the measured median gives 15%), and it binds too strongly in 21. That misses our mark of 10%.", "A harder search from other starts, begun on another potential, was made for 24 random cases of this sort. It changed none of 31 barriers by over 0.03 eV, and 2 more had a value in only one of the searches. Rearranged structures are only met by chance, and it met one over 0.1 eV below the usual search's lowest in 1 of those cases. In one its lowest site was 1.6 eV (20%) higher.", "In 15 random cases on flat metals, two more layers with a finer k-mesh and more vacuum changed barriers by a mean of 0.01 eV (2% of their mean size) and at most 0.03 eV, and adsorption energies by a mean of 0.04 eV (1% or less of their mean size) and at most 0.14 eV. In 1 case the larger cell gave no barrier. In one more the two cells' lowest sites were unlike structures, 2.8 eV apart.", "In 11 random cases on flat metals, a wider cell changed barriers by a mean of 0.01 eV (3% of their mean size) and at most 0.07 eV, and adsorption energies by a mean of 0.04 eV (1% of their mean size) and at most 0.11 eV. In one more the two cells' lowest sites were unlike structures, 1.1 eV apart."], "meanings": "An adsorption energy is from the clean slab and the free atom, and is negative where the atom binds. A barrier for hopping is the highest saddle on the lowest route that was found from the adatom's lowest site to a copy of it, less that site's energy. A structure counts as rearranged, and not as a site, if an atom of the slab has left its place, or if the adatom lies over 2 Å below where it would touch the slab from above (by covalent radii).", "doubts": ["Some of these results are doubtful; see the notes after them."], "energies_eV": {"barrier for hopping, in the easiest direction": {"PBEsol": 0.591, "r²SCAN+rVV10": 0.623, "RPBE": 0.555}, "barrier for hopping, in any other direction": {"PBEsol": 1.305, "r²SCAN+rVV10": 1.323, "RPBE": 1.142}, "adsorption energy": {"PBEsol": -6.629, "r²SCAN+rVV10": -6.451, "RPBE": -5.676}}, "agreement_between_methods": ["The barrier for hopping spans 0.068 eV among these 3 methods, or 12% of their mean size.", "The adsorption energy spans 0.953 eV among these 3 methods, or 15% of their mean size.", "They agree on the sign of each energy that more than one of them gives."], "rates_per_second": {"about": "At 25, 100, 250 and 400 °C, for crossing one copy of that saddle from the site that its barrier counts from, by transition-state theory with no tunnelling or recrossing. Every method takes PBEsol's prefactors, which treat the adatom alone, on a held slab, as a quantum harmonic oscillator. The prefactors haven't been checked against measurements, and an error of 0.1 eV in a barrier changes a rate 49-fold at 25 °C and 5.6-fold at 400 °C.", "hopping, in the easiest direction": {"prefactor": "8.0e12, 7.9e12, 7.8e12, 7.7e12 (from vibrations of 4.8, 7.4 and 9.8 THz at the site, and 4.3 and 10.5 THz across the saddle)", "PBEsol": "8.2e2, 8.2e4, 1.6e7, 2.9e8", "r²SCAN+rVV10": "2.4e2, 3.0e4, 7.7e6, 1.7e8", "RPBE": "3.3e3, 2.5e5, 3.5e7, 5.4e8", "fastest_over_slowest": "14, 8.3, 4.5, 3.2"}, "hopping, in any other direction": {"prefactor": "4.6e12, 4.6e12, 4.5e12, 4.5e12 (from vibrations of 4.8, 7.4 and 9.8 THz at the site, and 7.2 and 10.6 THz across the saddle)", "PBEsol": "4.0e-10, 1.1e-5, 1.2e0, 7.7e2", "r²SCAN+rVV10": "2.0e-10, 6.2e-6, 8.2e-1, 5.6e2", "RPBE": "2.3e-7, 1.7e-3, 4.5e1, 1.3e4", "fastest_over_slowest": "1.1e3, 2.8e2, 55, 23"}}, "routes_in_PBEsol": {"barrier for hopping, in the easiest direction": "The route runs along the close-packed rows. On the corrected potential the route has 1 move, of 2.7 Å, and advances by (2.7, 0.0) Å.", "barrier for hopping, in any other direction": "The route runs across the close-packed rows. On the corrected potential the route has 1 move, of 4.2 Å, and advances by (0.0, 4.2) Å."}, "sites_and_saddles_in_PBEsol": {"lowest site": {"place": "a long bridge, in the trough", "nearest_neighbours_A": "2 Ru at 2.43, 2 Ru at 2.44", "height_over_the_clean_slab's_outermost_atom_A": 1.31, "most_displaced_atom_of_the_slab": "Ru, by 0.06 Å", "adatom's_Bader_charge_e": 0.36, "adatom's_Hirshfeld_moment_muB": 0.0, "change_in_the_work_function_eV": 0.07, "atoms_around_the_adatom_A": "Si 0.00 0.00 0.00; Ru 1.40 0.00 -1.98; Ru -1.40 0.00 -1.98; Ru 0.00 2.09 -1.26; Ru 0.00 -2.09 -1.26; Ru 2.71 2.14 -1.29; Ru 2.71 -2.14 -1.29; Ru -2.71 2.14 -1.29; Ru -2.71 -2.14 -1.29"}, "saddle of the hop in the easiest direction": {"energy_over_the_lowest_site_eV": 0.591, "place": "0.5 Å from a hollow of the trough", "nearest_neighbours_A": "1 Ru at 2.29, 2 Ru at 2.49", "height_over_the_clean_slab's_outermost_atom_A": 1.43, "most_displaced_atom_of_the_slab": "Ru, by 0.14 Å", "adatom's_Bader_charge_e": 0.41, "adatom's_Hirshfeld_moment_muB": 0.0, "change_in_the_work_function_eV": 0.09, "adatom's_rough_share_of_the_motion_along_the_path": 0.93, "atoms_around_the_adatom_A": "Si 0.00 0.00 0.00; Ru 0.00 -0.56 -2.22; Ru 1.33 1.60 -1.37; Ru -1.33 1.60 -1.37; Ru 1.34 -2.64 -1.39; Ru -1.34 -2.64 -1.39; Ru 2.70 -0.53 -2.07; Ru -2.70 -0.53 -2.07; Ru 0.00 1.60 -3.62"}, "saddle of the hop in another direction": {"energy_over_the_lowest_site_eV": 1.305, "place": "a short bridge, on a row", "nearest_neighbours_A": "2 Ru at 2.28", "height_over_the_clean_slab's_outermost_atom_A": 1.87, "most_displaced_atom_of_the_slab": "Ru, by 0.09 Å", "adatom's_Bader_charge_e": 0.58, "adatom's_Hirshfeld_moment_muB": 0.0, "change_in_the_work_function_eV": -0.01, "adatom's_rough_share_of_the_motion_along_the_path": 0.97, "atoms_around_the_adatom_A": "Si 0.00 0.00 0.00; Ru 1.40 -0.02 -1.79; Ru -1.40 -0.02 -1.79; Ru 0.00 2.10 -2.51; Ru 0.00 -2.14 -2.51; Ru 0.00 -0.02 -4.06"}}, "clean_surface": {"work_function_eV": {"PBEsol": 4.86, "r²SCAN+rVV10": 4.87, "RPBE": 4.57}, "top_layer's_d_band_centre_from_the_Fermi_level_eV": {"PBEsol": {"Ru": -1.56}}, "largest_Hirshfeld_moment_of_an_atom_muB": {"PBEsol": 0.0, "r²SCAN+rVV10": 0.99, "RPBE": 0.15}}, "free_atom": {"moment_muB": {"PBEsol": 2.0, "r²SCAN+rVV10": 2.0, "RPBE": 2.0}}, "notes_on_the_results": {"doubts": ["For the lowest site and clean slab, the program warned in RPBE that it couldn't confirm the electronic state as the lowest.", "The clean slab is magnetic in r²SCAN+rVV10 (up to 0.99 μB on an atom) and RPBE (up to 0.15 μB on an atom), but not in PBEsol. That magnetism may be an error of the functional, which its values then carry."]}, "run_times": ["r²SCAN+rVV10 relaxation of a bulk metal in the DFT code (2 atoms): 12 s on 8 vCPUs (AMD EPYC).", "r²SCAN+rVV10 relaxation of a clean slab (64 atoms): 2,455 s on 16 vCPUs (AMD EPYC).", "PBEsol relaxation of a bulk metal in the DFT code (2 atoms): 8 s on 8 vCPUs (AMD EPYC).", "PBEsol relaxation of a clean slab, 2 runs (64 atoms): 76 to 280 s each on 16 vCPUs (AMD EPYC).", "search for sites and paths on the learned potential PET-MAD-S v1.6.0 (65 atoms): 139 s on 8 vCPUs (AMD EPYC).", "PBEsol single points that steer the search in the DFT code, 2 runs (65 atoms): 139 to 196 s each on 16 vCPUs (AMD EPYC).", "search for sites and paths on the learned potential PET-OMAD-S v1.0.0, corrected to the DFT points so far, 4 runs (65 atoms): 101 to 176 s each on 8 vCPUs (AMD EPYC, Intel Xeon).", "PBEsol points that settle a minimum, and its search for lower states, in the DFT code, 3 runs (65 atoms): 382 to 874 s each on 16 vCPUs (AMD EPYC, Intel Xeon).", "PBEsol points that settle a saddle, and its search for lower states, in the DFT code, 2 runs (65 atoms): 535 to 933 s each on 16 vCPUs (AMD EPYC).", "PBEsol single point of a clean slab, with the search for lower states, in the DFT code (64 atoms): 304 s on 16 vCPUs (AMD EPYC).", "PBEsol states of a free atom in the DFT code (1 atoms): 39 s on 8 vCPUs (AMD EPYC).", "PBEsol single points for the adatom's vibrations in the DFT code, 3 runs (65 atoms): 155 to 222 s each on 16 vCPUs (AMD EPYC, Intel Xeon 6975P-C).", "r²SCAN+rVV10 single point of a clean slab, with the search for lower states, in the DFT code (64 atoms): 448 s on 16 vCPUs (AMD EPYC).", "r²SCAN+rVV10 states of a free atom in the DFT code (1 atoms): 172 s on 8 vCPUs (AMD EPYC).", "r²SCAN+rVV10 points that settle a saddle, and its search for lower states, in the DFT code, 2 runs (65 atoms): 1,120 to 2,608 s each on 16 vCPUs (AMD EPYC).", "r²SCAN+rVV10 points that settle a minimum, and its search for lower states, in the DFT code (65 atoms): 831 s on 16 vCPUs (AMD EPYC).", "RPBE relaxation of a bulk metal in the DFT code (2 atoms): 8 s on 8 vCPUs (AMD EPYC).", "RPBE relaxation of a clean slab, 2 runs (64 atoms): 275 to 700 s each on 16 vCPUs (AMD EPYC).", "RPBE single point of a clean slab, with the search for lower states, in the DFT code (64 atoms): 971 s on 16 vCPUs (AMD EPYC).", "RPBE states of a free atom in the DFT code (1 atoms): 31 s on 8 vCPUs (AMD EPYC).", "RPBE points that settle a saddle, and its search for lower states, in the DFT code, 2 runs (65 atoms): 855 to 1,075 s each on 16 vCPUs (AMD EPYC, Intel Xeon).", "RPBE points that settle a minimum, and its search for lower states, in the DFT code (65 atoms): 1,151 s on 16 vCPUs (Intel Xeon)."]}